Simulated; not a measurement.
{"formula": "CaAl2Si3O10·3H2O", "space_group": "Cc", "property": "band gap", "method": {"name": "HSE06, without phonons or spin–orbit coupling, but for the values that name the coupling", "program": "dft"}, "structure": {"cell": {"a": 6.512, "b": 18.956, "c": 9.771, "beta": 109.06}, "sites": [["Ca", "4a", -0.0048, 0.1073, -0.0096], ["Al", "4a", 0.1829, 0.0327, 0.3736], ["Al", "4a", 0.269, 0.2121, 0.537], ["H", "4a", 0.0694, 0.4685, 0.3849], ["H", "4a", 0.0214, 0.3943, 0.3104], ["H", "4a", 0.3349, 0.3075, 0.2107], ["H", "4a", 0.3644, 0.2012, 0.982], ["H", "4a", 0.434, 0.2551, 0.3432], ["H", "4a", 0.4523, 0.1597, 0.127], ["Si", "4a", 0.0756, 0.0824, 0.6392], ["Si", "4a", 0.1035, 0.3798, 0.9363], ["Si", "4a", 0.3952, 0.3329, 0.7687], ["O", "4a", 0.0172, 0.2186, 0.4003], ["O", "4a", 0.0398, 0.0988, 0.255], ["O", "4a", 0.1085, 0.0503, 0.798], ["O", "4a", 0.1061, 0.021, 0.5296], ["O", "4a", 0.135, 0.4228, 0.3764], ["O", "4a", 0.1698, 0.3622, 0.7913], ["O", "4a", 0.2488, 0.145, 0.654], ["O", "4a", 0.3258, 0.3888, 0.0724], ["O", "4a", 0.333, 0.2959, 0.6121], ["O", "4a", 0.3195, 0.1729, 0.0501], ["O", "4a", 0.4064, 0.3045, 0.3138], ["O", "4a", 0.4596, 0.049, 0.4093], ["O", "4a", 0.4713, 0.1867, 0.4653]], "relaxed_in": "r²SCAN", "starting_structure": "a calculated one from the Materials Project"}, "values": {"band_gap_eV": 6.93, "gap_type": "direct", "valence_top_at": "Γ", "conduction_bottom_at": "Γ", "least_direct_gap_eV": 6.93, "band_gap_with_spin_orbit_eV": 6.93}, "ground_state": {"method": "r²SCAN", "program": "dft", "energy_above_hull_meV_per_atom": 8, "band_gap_eV": 5.77, "magnetic_order": "none"}, "notes_on_the_results": {"notes": ["Spin–orbit coupling doesn't change the gap in r²SCAN on this structure, and so is taken not to change HSE06's."], "on_the_method": {"known_error": "In our tests on 19 crystals other than halides to which it gave over 6 eV, HSE06 missed the measured gap, mostly an edge of absorption, by 0.65 eV on average, and was usually too narrow."}}, "run_times": {"this_property": ["HSE06 single point with band energies (50 atoms, 10 k-points, bands at 5 k-points): 59 s on 16 vCPUs (AMD EPYC).", "r²SCAN+SOC single point with band energies (50 atoms, 20 k-points, with a search for the band edges over many further k-points): 2.8 min on 16 vCPUs (AMD EPYC).", "Together these used 60 vCPU-minutes.", "Of these, the runs added for a study of the band edges with spin–orbit coupling (methods run: r²SCAN+SOC) used 45 vCPU-minutes.", "A calculation may also rest on runs that weren't added for it."]}}